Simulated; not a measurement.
{"formula": "Ta5As4", "space_group": "I4/m", "property": "surface energy and work function", "of": {"face": "(1 1 0)", "termination": "TaAs, with As at 0.70 Å beneath it as cut"}, "method": {"name": "r²SCAN on a slab", "program": "dft", "known_error": "In our r²SCAN tests, work functions were 0.2 eV too low on average and up to 0.7 (37 faces of 16 crystals), and five elements' mean surface energies within 21% of measurement; compounds' are untested."}, "notes": ["The surface stress is rough: in our test on one face of a metal, it went from 0.8 to 1.9 N/m with the mesh and the thickness.", "The cut breaks 8.3 Ta–As (2.63 Å) and 8.3 Ta–Ta (3.10 Å) bonds per nm², for the two new faces together.", "The slab is bare and stoichiometric. A learned potential (PET-OMat) chose its cut and starting positions, from which r²SCAN relaxed it. A reconstruction may have been missed, and no other thickness was tried.", "The values leave out spin–orbit coupling."], "values": {"surface_energy_J_per_m2": 1.04, "work_function_eV": 4.02, "tensile_surface_stress_averaged_over_directions_N_per_m": -0.5, "outer_atoms_move_out_from_slab_middle_A": {"Ta": -0.2, "As": 0.01}}, "structure": {"cell": {"a": 9.837, "c": 3.446}, "sites": [["Ta", "2a", 0, 0, 0], ["Ta", "8h", 0.3054, 0.3686, 0], ["As", "8h", 0.0526, 0.2826, 0]], "relaxed_in": "r²SCAN", "starting_structure": "a measured one from the Crystallography Open Database", "slab": {"atoms": 18, "thickness_A": 13.9, "surface_cell": {"a": 3.45, "b": 7.17, "gamma": 76.1}}}, "ground_state": {"method": "r²SCAN", "program": "dft", "energy_above_hull_meV_per_atom": 0, "magnetic_order": "none"}, "run_times": {"this_property": ["The learned potential PET-OMat, first guess at the structure, which DFT may not use (9 atoms): 7 s on 4 vCPUs (Intel Xeon).", "The learned potential PET-OMat, screening and relaxations of candidate slabs, 3 runs (at most 112 atoms): from 41 s (1 face) to 3.7 min (14 faces) on 16 vCPUs (AMD EPYC), summing to 5.1 min.", "r²SCAN relaxation in a fixed cell, 3 runs (cell with vacuum): from 37 s (18 atoms, 66 k-points, 5 steps) to 90 s (36 atoms, 33 k-points, 6 steps) on 16 vCPUs (AMD EPYC), summing to 2.8 min.", "r²SCAN single point, 6 runs: from 34 s (18 atoms, 128 k-points, cell with vacuum) to 1.7 min (36 atoms, 64 k-points, cell with vacuum) on 16 vCPUs (AMD EPYC), summing to 4.7 min.", "Together these used 3.4 vCPU-hours.", "These runs were for 3 cuts of its faces together."]}}